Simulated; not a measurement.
{"fragment": "Hf(CH3)Cp2", "formula": "HfC11H13", "abbreviations": {"Cp": "cyclopentadienyl, C5H5"}, "face": "HfSi(210)", "about": "Part of a network of reactions for the thermal atomic layer deposition of HfSi on itself. The slab was cut from the crystal at rev-vdW-DF2's lattice (a = 6.878, b = 3.778, c = 5.234 Å), and is 6.0 Å thick, with its lowest 42% of atoms held and Si outermost. In rev-vdW-DF2 it had the lowest surface energy of 39 endings of 9 low-index faces that aren't polar, each in its smallest cell, at chemical potentials midway between those of the film's equilibria with its two neighbouring solids. In rev-vdW-DF2's tests of this slab with Cl, CO and an adatom, a finer k-mesh than the energies' moved an energy of adsorption by up to 0.004 eV (0.2%), a wider cell (where the site was the same) by 0.009 eV (0.5%), and more held layers by 0.07 eV (4.1%), where the percentages are of those energies' mean size.", "method": "Plane-wave PAW DFT. rev-vdW-DF2 made the structures and vibrations, from starts that learned potentials proposed, and r²SCAN+rVV10, optB88-vdW and RPBE are single points on those structures. optB88-vdW is close kin to rev-vdW-DF2, so their agreement shows little, and RPBE has no dispersion, so it binds large fragments too weakly. A star marks what is adsorbed. Each fragment is alone in its cell on a clean face, where a film that grows is crowded and rough. Energies are electronic, with no zero-point energy unless they say so. The slab is Hf48Si48, with its lowest 40 atoms held, in a cell of 2.14 nm² by 25 Å, with a dipole correction. Its k-mesh is 2×2 shifted for structures and 2×2 shifted for energies, which are extrapolated from a Gaussian smearing of 0.2 eV. Each energy had a search for lower electronic states. rev-vdW-DF2's also tested for a magnet, and the other methods have spin only where it found one. Free molecules and solids were relaxed in rev-vdW-DF2 too, in cells and meshes of their own, and each method has one cutoff for them and the slab. Atoms count as bonded within 1.22 times the sum of their covalent radii plus 0.1 Å, and hollows of different stacking aren't told apart. Wavenumbers are with the slab held still, so by the reduced mass the stretch of a bond to one of its atoms is too low, by up to about half where that atom is much the lighter.", "search": "The learned potential PET-MAD relaxed 112 starts, which were made by docking it at random sites. It then tried 96 changes to the lowest. Another learned potential relaxed 144 more starts. DFT relaxed 4 of the proposed structures.", "known_errors": ["Against 9 binding energies of H, O and small molecules on Ru, Rh and Ir, derived from measurements, the mean absolute error was 0.33 eV (29% of the mean size) in rev-vdW-DF2, 0.49 (43%) in r²SCAN+rVV10, 0.33 (29%) in optB88-vdW and 0.29 (25%) in RPBE. In rev-vdW-DF2, all of them were too strong. RPBE's error is mostly that of NH₃ and two alkanes, which it binds too weakly or not at all. In rev-vdW-DF2, 7 differences between them of over 0.2 eV (0.61 on average) were 25% off, and 100% had the right sign. So rev-vdW-DF2 missed our pass mark (0.2 eV and 25%, with differences under 50% off and 85% right in sign). Trends between faces are barely tested. No measured case had a halogen, a precursor or a large ligand, or was on Mo or a compound.", "In all 26 whole reactions that were checked against tabulated enthalpies (of metal halides, carbonyls and RuO₄), all four methods put the way from the gaseous precursor to the film too far uphill, by a mean 1.6 to 1.9 eV a molecule (47% to 57% of the mean size). Their spread doesn't show this error, and how it's shared among the steps is unknown.", "A random 75 early fragments were searched again, about three times as hard and from another seed. In rev-vdW-DF2 that found a state over 0.1 eV lower (3% of a mean formation energy) in 6 of them, by at most 0.8 eV. The larger ones among them had had about 50 to 65 starts on PET-MAD, where later ones have 112."], "first_starts_that_became_something_else_on_PET-MAD": {"HfCp2* + CH3*": 1, "Hf([CH]1[CH][CH][CH]([CH]2[CH][CH][CH][CH]2)[CH]1)(CH3)*": 1}, "formation_energy_eV": {"reaction": "Hf(solid) + 11 CH4(g) → Hf(CH3)Cp2* + 15.5 H2(g)", "rev-vdW-DF2": 8.84, "r²SCAN+rVV10": 10.03, "optB88-vdW": 8.75, "RPBE": 12.4, "range": "3.65 eV, 36% of their mean size (1.28 eV without RPBE)", "signs": "agree"}, "in_rev-vdW-DF2": {"bonded": "Hf to 4 Hf and 2 Si; C to 1 Hf (×3); H to 1 Hf (×2)", "bonds_to_the_slab_Å": {"Hf1–Si(s)": [2.67, 2.78], "Hf1–Hf(s)": [3.21, 3.59, 3.76, 3.81], "C2–Hf(s)": [2.46], "H3–Hf(s)": [2.19], "C8–Hf(s)": [2.53], "C22–Hf(s)": [2.85], "H23–Hf(s)": [2.32]}, "own_bonds_Å": {"Hf1–C2": 2.35, "C6–C8": 1.41, "C8–C10": 1.43, "C10–C12": 1.41, "Hf1–C14": 2.48, "C6–C14": 1.42, "C12–C14": 1.44, "Hf1–C16": 2.58, "Hf1–C18": 2.55, "C16–C18": 1.42, "Hf1–C20": 2.49, "C18–C20": 1.41, "Hf1–C22": 2.46, "C20–C22": 1.44, "Hf1–C24": 2.53, "C16–C24": 1.42, "C22–C24": 1.43}, "bader_charge_e": -0.09, "bader_charges_e": {"Hf1": 1.73, "C2": -0.57, "C6": -0.05, "C8": -0.24, "C10": -0.11, "C12": -0.14, "C14": -0.27, "C16": -0.13, "C18": -0.12, "C20": -0.18, "C22": -0.27, "C24": -0.14}, "work_function_eV": {"clean": 4.4, "with_it": 3.8}, "d_band_centre_of_the_bonded_atoms_when_clean_eV": 1.41, "largest_move_of_a_slab_atom_Å": 0.22, "wavenumbers_cm-1": "40 54 66 94 95 107 118 136 143 169 187 191 242 248 268 286 302 326 370 500 572 581 588 593 621 679 688 723 788 804 807 815 819 825 841 853 858 901 912 949 980 998 1013 1034 1036 1047 1054 1104 1111 1202 1230 1246 1327 1332 1335 1344 1361 1395 1405 1407 1412 1413 2633 2847 2893 3006 3024 3030 3077 3122 3123 3133 3145 3154 3158", "poses_and_their_eV_above_it_on_the_structures_mesh": [["Hf to 4 Hf and 2 Si; C to 1 Hf (×3); H to 1 Hf (×2)", 0.0], ["Hf to 1 Hf and 1 Si; C to 1 Hf; H to 1 Hf (×2)", 0.04], ["Hf to 1 Hf and 1 Si; C to 1 Hf; H to 1 Hf (×2)", 0.07], ["Hf to 3 Hf and 2 Si; C to 1 Hf (×4); H to 1 Hf (×2)", 0.08]], "structure_Å": "Hf1 0.00 0.00 1.74; C2 -1.23 1.97 2.14; H3 -2.11 2.46 1.63; H4 -1.77 1.39 2.91; H5 -0.71 2.79 2.65; C6 -3.04 -1.29 2.75; H7 -3.72 -0.47 2.96; C8 -3.41 -2.53 2.19; H9 -4.44 -2.90 2.10; C10 -2.23 -3.34 2.11; H11 -2.21 -4.40 1.87; C12 -1.15 -2.61 2.63; H13 -0.17 -3.03 2.83; C14 -1.65 -1.32 3.04; H15 -1.23 -0.72 3.85; C16 1.02 0.11 4.11; H17 0.41 0.06 5.00; C18 1.40 1.29 3.43; H19 1.13 2.31 3.71; C20 2.23 0.94 2.34; H21 2.79 1.64 1.72; C22 2.34 -0.50 2.32; H23 3.17 -1.06 1.83; C24 1.60 -0.99 3.43; H25 1.52 -2.04 3.71; Si(s) 0.28 -0.15 -0.91; Hf(s) 2.14 1.80 -0.84; Hf(s) -0.54 -2.73 -0.79; Hf(s) -1.16 2.18 -0.31; Hf(s) 2.52 -1.45 -0.36; Si(s) -2.05 -0.41 -0.09; Hf(s) -3.79 -2.42 -0.31"}, "run_times": ["a search for a fragment's poses with the learned potential PET-MAD (121 atoms): 1,458 s on 16 vCPUs (AMD EPYC).", "relaxations with a learned potential, and not DFT (121 atoms): 44 s on one shared H100.", "rev-vdW-DF2 relaxation of a slab, 5 runs (96 to 121 atoms): 89 to 1,229 s each on 16 vCPUs (AMD EPYC).", "rev-vdW-DF2 single point on a slab, with a search for lower electronic states, 4 runs (96 to 121 atoms): 130 to 830 s each on 16 vCPUs (AMD EPYC, Intel Xeon).", "r²SCAN+rVV10 single point on a slab, with a search for lower electronic states, 2 runs (96 to 121 atoms): 267 to 327 s each on 16 vCPUs (AMD EPYC, Intel Xeon).", "optB88-vdW single point on a slab, with a search for lower electronic states, 2 runs (96 to 121 atoms): 138 to 282 s each on 16 vCPUs (Intel Xeon).", "RPBE single point on a slab, with a search for lower electronic states, 2 runs (96 to 121 atoms): 66 to 278 s each on 16 vCPUs (AMD EPYC, Intel Xeon).", "rev-vdW-DF2 force constants of an adsorbate by finite differences in the DFT code, 5 runs (121 atoms): 1,615 to 4,046 s each on 16 vCPUs (AMD EPYC, Intel Xeon)."]}